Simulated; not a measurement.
{"material": "amorphous Zr₆₇Ti₂₁Hf₁₂ oxide", "family": "optical oxide films and glasses", "design": {"base": "Zr", "second": "Ti", "second_percent": 21, "third": "Hf", "third_percent": 12, "fourth": null, "fourth_percent": 0}, "nominal_atomic_percent": {"Hf": 4.0, "O": 66.67, "Ti": 7.0, "Zr": 22.33}, "method": "One cell of this glass, which learned potentials quenched from the melt and DFT then relaxed. One cell's values scatter about the glass's. Springs kept the hot anions from pairing. So fast a quench leaves more disorder than a real glass has, and the composition may really crystallise or unmix. VASP then calculated the cells in r²SCAN+rVV10 at one k-point, without spin. A cell counts as relaxed if no force is over 0.15 eV/Å. A learned potential proposes how the ions follow a strain or a field, and directions in which it slides are pinned. That can leave one cell's modulus a fifth too high. The moduli are Voigt's averages, an upper bound. Neighbours are counted within 1.32 times the cation's usual distance to its three nearest anions, and their means are over the cations. The mean bond length averages each kind of bond's median. The formation energy is from the elements' crystals and molecules, whose runs had their own cutoff and k-meshes, with no correction. The electrons' responses are plain r²SCAN's. The spectrum is of independent electrons on a finer mesh, with the empty bands raised by HSE06's shift. Tauc's line is fitted where α is 30,000 to 200,000 per cm, and no gap is given where it ends well below the cells' lowest transitions. The index is at 633 nm, from ε∞ in a finite field, with that spectrum's dispersion.", "check_against_measurements": {"summary": "Against measurements on dense films and bulk glasses of oxides and oxynitrides, this method's mean error, and its root-mean-square error in a change, were: density 1% low and 5% (45 cases); Young's modulus 18% low and 21% (29 cases); index 1% high and 3% (34 cases); dielectric constant κ 3% low and 37% (76 cases); Tauc gap 13% low and 23% (31 cases, and 1 with no value). Over amorphous materials of all sorts, they were 1% high and 2% for 50 bond lengths, and 1% high and 13% for 53 coordination numbers. No formation energy or thermal conductivity was compared.", "properties": {"density": {"bar": "met", "least_change_taken_as_resolved": "12%"}, "Young's modulus": {"bar": "missed, with an error in a change of 21% (23% among films), against a bar of 11% and 64% for predicting no change", "least_change_taken_as_resolved": "26%"}, "refractive index": {"bar": "missed, with an error in a change of 4.1% among films, against a bar of 3.5% and 19% for predicting no change", "least_change_taken_as_resolved": "7%"}, "dielectric constant κ": {"bar": "missed, with an error in a change of 37% (45% among films), against a bar of 15% and 90% for predicting no change", "least_change_taken_as_resolved": "57%"}, "Tauc gap": {"bar": "missed, with an error in a change of 23%, against a bar of 9% and 39% for predicting no change", "least_change_taken_as_resolved": "26%"}, "mean bond length": {"bar": "missed, with an error in a change of 2.7% among films, against a bar of 2% and 22% for predicting no change", "least_change_taken_as_resolved": "4%"}, "mean coordination number": {"bar": "missed, with an error in a change of 13% (15% among films), against a bar of 10% and 69% for predicting no change", "least_change_taken_as_resolved": "17%"}}}, "known_limit": "In the comparison with measurements, five of nine films with much La or Zr had a calculated κ of 1.6 to 1.8 times the measured one, though two of LaLuO₃ had a third too little. So a rise in κ that comes from adding either may not be real.", "atoms_in_the_cell": {"Hf": 4, "O": 68, "Ti": 7, "Zr": 23}, "density_g_per_cm3": 5.584, "youngs_modulus_gpa": 151.801, "mean_coordination": 6.324, "mean_bond_length_angstrom": 2.088, "formation_energy_ev_per_atom": -3.597, "bulk_modulus_gpa": 136.241, "shear_modulus_gpa": 57.75, "failures": [], "structure_from_the_learned_potential": {"cubic_cell_side_angstrom": 10.798, "positions_angstrom": {"Hf": [[6.943, 7.583, 5.606], [2.734, 1.235, 7.028], [6.031, 10.491, 7.739], [9.308, 10.598, 6.737]], "O": [[7.836, 9.635, 7.968], [3.65, 2.283, 2.302], [1.24, 9.726, 10.766], [3.598, 9.118, 0.765], [1.795, 7.02, 1.046], [6.22, 9.272, 4.622], [5.292, 0.83, 3.463], [6.309, 3.41, 6.918], [5.78, 9.975, 9.713], [10.014, 1.076, 1.061], [10.344, 9.725, 8.221], [3.449, 0.735, 0.02], [6.912, 9.036, 0.929], [0.029, 2.424, 3.262], [1.414, 8.032, 3.887], [1.064, 2.025, 10.606], [8.62, 4.019, 7.692], [3.034, 5.743, 3.347], [8.697, 8.928, 5.632], [10.652, 10.328, 4.994], [6.368, 4.394, 1.906], [0.44, 5.421, 3.475], [5.065, 4.085, 4.404], [8.878, 10.037, 10.464], [10.569, 7.138, 8.344], [4.533, 1.019, 8.093], [0.022, 5.171, 0.682], [4.844, 2.904, 0.228], [1.641, 0.247, 2.482], [3.018, 3.044, 9.349], [10.685, 9.258, 2.262], [4.982, 7.182, 4.533], [0.32, 4.758, 8.713], [9.527, 1.341, 8.493], [6.857, 3.929, 9.692], [2.829, 7.883, 6.262], [5.775, 6.121, 6.632], [8.198, 6.775, 7.19], [8.169, 6.219, 9.741], [3.468, 9.564, 3.352], [1.128, 2.506, 7.218], [3.664, 3.035, 6.786], [9.995, 7.81, 10.761], [9.001, 4.051, 2.139], [7.277, 0.692, 6.184], [6.821, 1.153, 1.182], [1.928, 3.814, 1.435], [9.579, 1.757, 5.834], [9.286, 7.622, 3.443], [10.716, 7.037, 5.697], [5.089, 6.758, 1.429], [3.237, 5.481, 6.434], [9.168, 3.281, 10.514], [6.956, 1.386, 9.165], [3.615, 8.591, 9.088], [2.461, 6.126, 8.977], [4.733, 4.787, 8.381], [1.881, 0.191, 8.58], [7.328, 2.308, 3.894], [8.504, 10.323, 2.915], [8.198, 6.511, 1.653], [2.019, 1.757, 4.993], [3.749, 0.054, 5.696], [7.246, 6.078, 4.257], [0.907, 4.763, 6.119], [9.279, 4.346, 5.179], [5.696, 7.022, 9.213], [5.397, 8.721, 6.929]], "Ti": [[7.151, 10.742, 10.713], [2.947, 2.39, 0.385], [10.407, 8.499, 4.585], [2.848, 10.053, 9.92], [8.401, 2.676, 9.019], [1.656, 5.492, 2.092], [4.815, 4.362, 6.159]], "Zr": [[0.669, 6.417, 10.071], [2.186, 4.268, 7.941], [5.193, 8.169, 0.058], [4.029, 6.996, 7.883], [9.026, 8.249, 8.965], [3.213, 0.817, 3.64], [6.838, 5.504, 8.332], [10.411, 0.415, 2.916], [10.783, 0.36, 9.9], [7.93, 4.856, 0.546], [5.681, 2.487, 2.166], [10.005, 5.567, 7.156], [4.128, 8.927, 5.127], [5.28, 5.81, 3.144], [1.963, 8.985, 2.005], [1.86, 6.388, 5.061], [0.373, 2.908, 5.303], [5.088, 2.855, 9.022], [10.712, 3.085, 1.208], [7.871, 2.895, 5.677], [9.086, 5.564, 3.426], [7.044, 0.172, 4.091], [8.862, 8.487, 1.551]]}}, "structure_relaxed_by_dft": {"cubic_cell_side_angstrom": 10.799, "positions_angstrom": {"Hf": [[6.927, 7.584, 5.624], [2.734, 1.234, 7.024], [6.022, 10.493, 7.729], [9.297, 10.617, 6.743]], "O": [[7.83, 9.646, 7.972], [3.65, 2.297, 2.304], [1.23, 9.725, 10.751], [3.593, 9.118, 0.764], [1.785, 7.022, 1.05], [6.222, 9.278, 4.636], [5.294, 0.812, 3.418], [6.291, 3.381, 6.95], [5.785, 9.971, 9.7], [10.011, 1.085, 1.06], [10.346, 9.727, 8.196], [3.444, 0.722, 0.023], [6.927, 9.038, 0.913], [0.038, 2.416, 3.264], [1.405, 8.04, 3.895], [1.077, 2.014, 10.626], [8.612, 4.018, 7.687], [3.042, 5.734, 3.357], [8.696, 8.924, 5.64], [10.646, 10.341, 5.01], [6.369, 4.394, 1.901], [0.454, 5.417, 3.478], [5.103, 4.088, 4.429], [8.896, 10.046, 10.443], [10.571, 7.144, 8.334], [4.514, 1.0, 8.112], [0.002, 5.174, 0.69], [4.855, 2.873, 0.218], [1.645, 0.252, 2.481], [3.016, 3.065, 9.367], [10.689, 9.276, 2.224], [4.988, 7.187, 4.539], [0.305, 4.76, 8.716], [9.512, 1.339, 8.488], [6.855, 3.928, 9.7], [2.834, 7.869, 6.257], [5.782, 6.102, 6.629], [8.189, 6.782, 7.195], [8.193, 6.21, 9.742], [3.464, 9.569, 3.352], [1.119, 2.499, 7.221], [3.67, 3.027, 6.838], [9.992, 7.81, 10.755], [9.001, 4.044, 2.155], [7.258, 0.696, 6.186], [6.851, 1.15, 1.165], [1.927, 3.822, 1.421], [9.556, 1.765, 5.83], [9.324, 7.631, 3.437], [10.709, 7.017, 5.695], [5.094, 6.773, 1.44], [3.239, 5.466, 6.428], [9.171, 3.277, 10.508], [6.941, 1.384, 9.147], [3.621, 8.59, 9.091], [2.453, 6.132, 8.973], [4.725, 4.807, 8.387], [1.868, 0.199, 8.58], [7.334, 2.293, 3.89], [8.507, 10.307, 2.921], [8.209, 6.509, 1.664], [2.026, 1.76, 5.004], [3.779, 0.069, 5.691], [7.26, 6.108, 4.257], [0.907, 4.759, 6.125], [9.269, 4.348, 5.182], [5.707, 7.03, 9.218], [5.393, 8.705, 6.933]], "Ti": [[7.167, 10.746, 10.685], [2.944, 2.385, 0.39], [10.395, 8.503, 4.624], [2.84, 10.052, 9.91], [8.392, 2.684, 9.017], [1.667, 5.493, 2.092], [4.815, 4.365, 6.176]], "Zr": [[0.659, 6.42, 10.072], [2.178, 4.271, 7.949], [5.201, 8.183, 0.059], [4.03, 6.989, 7.886], [9.032, 8.258, 8.959], [3.217, 0.826, 3.636], [6.834, 5.516, 8.353], [10.411, 0.408, 2.903], [10.786, 0.366, 9.892], [7.946, 4.857, 0.548], [5.689, 2.479, 2.137], [9.995, 5.571, 7.155], [4.124, 8.932, 5.124], [5.303, 5.814, 3.148], [1.96, 8.989, 2.002], [1.861, 6.378, 5.052], [0.365, 2.901, 5.308], [5.085, 2.852, 9.002], [10.707, 3.089, 1.224], [7.844, 2.899, 5.679], [9.103, 5.572, 3.435], [7.039, 0.175, 4.082], [8.869, 8.487, 1.551]]}}, "run_times": ["melt and quench on the learned potential PET-MAD-S 1.6 (with VASP's single points, to correct its pressure), 6 runs (99 to 102 atoms): 3,652 to 10,370 s each on 4 vCPUs (AMD EPYC, Intel Xeon).", "r²SCAN+rVV10 relaxation in VASP, 6 runs (99 to 102 atoms): 322 to 506 s each on 16 vCPUs (AMD EPYC, Intel Xeon).", "r²SCAN response to a field in VASP, 4 runs (99 to 102 atoms): 1,160 to 2,588 s each on 16 vCPUs (AMD EPYC, Intel Xeon).", "r²SCAN+rVV10 force constants in VASP, 4 runs (99 to 102 atoms): 667 to 1,468 s each on 16 vCPUs (AMD EPYC, Intel Xeon).", "r²SCAN+rVV10 elastic constants in VASP, 6 runs (99 to 102 atoms): 900 to 2,847 s each on 16 vCPUs (AMD EPYC).", "HSE06 levels in VASP, 4 runs (99 to 102 atoms): 188 to 231 s each on 16 vCPUs (AMD EPYC, Intel Xeon).", "r²SCAN optical spectrum in VASP, 4 runs (99 to 102 atoms): 529 to 945 s each on 16 vCPUs (AMD EPYC, Intel Xeon)."]}